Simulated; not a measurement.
{"formula": "Y2C", "space_group": "R-3m", "property": "dilute substitutional solute", "of": {"solute": "Cu"}, "method": {"name": "r²SCAN+rVV10 supercell, relaxed in a fixed cell and corrected for its strain", "program": "dft", "known_error": "In pure non-magnetic metals, plain r²SCAN missed 22 measured heats of solution by 0.13 eV on average and up to 0.5, 32 changes of volume by 0.6 Å³ and up to 3.8, with transition metals' the worst, and 18 bindings with a vacancy by 0.07 eV and up to 0.2, and all three heats at saturation were 0.3 to 0.7 eV too high; no compound was checked; no magnet was checked in this functional."}, "notes": ["One atom of Cu took the place of one of C or Y in a ferromagnetic supercell of 48 atoms that repeats every 10.3 Å, and the atoms were relaxed in the fixed cell. Each of two unlike sites was calculated.", "No site between the atoms was calculated. Each relaxation kept its starting symmetry, so a lower form with less would have been missed. Zero-point motion and the entropy of vibrations are left out."], "caution": "The crystal's structure or ground state is in some doubt; see the notes after the results.", "structure": {"cell": {"a": 3.609, "c": 18.311}, "sites": [["Y", "6c", 0, 0, 0.2601], ["C", "3a", 0, 0, 0]], "relaxed_in": "r²SCAN+rVV10", "starting_structure": "a measured one from the Crystallography Open Database"}, "values": {"replaces": "C", "heat_of_solution_from_its_element_eV": 1.21, "chemical_potential_of_the_replaced_atom_for_that_heat_from_its_element_eV": -1.28, "heat_of_solution_at_saturation_eV": 1.67, "change_of_volume_Å3_per_solute_atom": 8.4}, "ground_state": {"method": "r²SCAN+rVV10", "program": "dft", "energy_above_hull_meV_per_atom": 0, "magnetic_order": "ferromagnetic"}, "notes_on_the_results": {"notes": ["Its heat of solution on C is 1.21 eV, counted from fcc Cu (space group Fm-3m). That is for the growth of the host that favours the solute most, with a chemical potential, counted from the element at 0 K, of −1.28 eV for C, in equilibrium with elemental Y. It would be 1.87 eV on Y, in the growth that favours each. So those differences aren't site preferences. In a growth in which the host is poorest in C, the Cu prefers the site of C to that of Y by 0.99 eV. In a growth in which the host is poorest in Y, the Cu prefers the site of C to that of Y by 0.00 eV. At saturation the heat on C is 1.67 eV, with chemical potentials, counted from the elements at 0 K, of −0.46 eV for Cu and −1.28 eV for C, in equilibrium with elemental Y and solid YCu from the Materials Project. The higher that is, the less dissolves.", "Relaxing moves the nearest atoms: 6 Y by 0.24 Å outwards on average. By the cell's stress and the host's bulk modulus, each atom of Cu would swell the crystal by 8.4 Å³, or 37% of a mean atom's volume. For the fixed cell's strain, 0.01 eV has been taken off its energy there. The Cu has next to no moment. It changes the crystal's net moment by −0.06 μB.", "The remaining notes are on the crystal's structure and ground state.", "Learned potentials relaxed some other structures of this formula and put them higher, and DFT didn't calculate them, so one may still be lower.", "DFT often gives a metal weak moments that the real one lacks, so this one's may not be real."]}, "run_times": {"this_property": ["Choice of a supercell: 3 s on 16 vCPUs (AMD EPYC).", "r²SCAN+rVV10 single point, 3 runs (3 atoms, 2,048 k-points, spin-polarised): 19 to 20 s each on 4 vCPUs (AMD EPYC), summing to 58 s.", "r²SCAN+rVV10 single point, 6 runs (48 atoms, spin-polarised): from 54 s (3×3×3 k-mesh) to 5.4 min (128 k-points) on 16 vCPUs (AMD EPYC), summing to 15 min.", "r²SCAN+rVV10 relaxation in a fixed cell, 4 runs (48 atoms, 3×3×3 k-mesh, spin-polarised): from 61 s to 2.1 min (both of those: 4 steps) on 16 vCPUs (AMD EPYC), summing to 7.0 min.", "Together these used 6.0 vCPU-hours.", "Its runs, timed or not, include those on the perfect crystal, but not any shared ones behind its elements' energies and its competing phases."]}}